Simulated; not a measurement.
{"formula": "LiMn5CoP4", "space_group": "Amm2", "property": "band gap", "method": {"name": "HSE06, without phonons or spin–orbit coupling", "program": "dft", "known_error": "In our tests HSE06 closed several narrow gaps, of up to 0.3 eV, and an optical one of 0.75 eV. A zero can also be false where the real crystal has a lower symmetry."}, "notes": ["The run keeps the crystal's symmetry, so it could miss a gap that needs orbitals or charges to order.", "The remaining notes are on the crystal's structure and ground state.", "r²SCAN puts the magnetic metals Cr, Fe and Co too low in energy beside many of their compounds, so one that has been made can seem unstable, most of all where that element is among its competing phases.", "r²SCAN can give a metal moments that are too large, or that the real one lacks, and can choose the wrong order."], "caution": "The crystal's structure or ground state is in some doubt; see the notes after the results.", "values": {"band_gap_eV": 0.0}, "structure": {"cell": {"a": 3.375, "b": 6.836, "c": 11.792}, "sites": [["Li", "2a", 0, 0, 0], ["Mn", "2a", 0, 0, 0.4696], ["Mn", "4d", 0, 0.1951, 0.271], ["Mn", "4e", 0.5, 0.1923, 0.6043], ["Co", "2b", 0.5, 0, 0.8032], ["P", "2a", 0, 0, 0.6788], ["P", "2b", 0.5, 0, 0.1777], ["P", "4e", 0.5, 0.2414, 0.4138]], "relaxed_in": "r²SCAN", "starting_structure": "a calculated one from the Open Quantum Materials Database"}, "ground_state": {"method": "r²SCAN", "program": "dft", "energy_above_hull_meV_per_atom": 62, "band_gap_eV": 0.0, "magnetic_order": "ferrimagnetic", "kind_of_order_is_decided_in_this_method": false}, "notes_on_the_results": {"notes": ["Neither spin has a gap at the Fermi level in HSE06.", "The remaining notes are on the crystal's structure and ground state.", "The magnetic order is undecided, since the lowest states are too close to rank with confidence."]}, "run_times": {"this_property": ["HSE06 single point with band energies (11 atoms, 128 k-points, bands at 11 k-points, spin-polarised): 2.5 min on 16 vCPUs (Intel Xeon).", "HSE06 single point (11 atoms, 128 k-points, spin-polarised): 81 s on 16 vCPUs (Intel Xeon).", "Together these used 62 vCPU-minutes."]}}